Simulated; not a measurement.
{"formula": "TiNi5Ge", "space_group": "P4/mmm", "property": "plasma frequency and Fermi velocity", "method": {"name": "r²SCAN", "program": "The DFT code and BoltzTraP2 26.3.1", "known_error": "In our tests on 28 metals, its plasma frequencies missed the measured ones by 13% in the median and were mostly too high, most of all in the magnets Fe and FeSn, at 1.7 and 2.6 times the measured."}, "notes": ["BoltzTraP2 interpolated the bands from 220 irreducible k-points. The sums over the Fermi surface are at 300 K, without spin–orbit coupling. The plasma frequency is Drude's, unscreened. All electrons are taken to have one mean free path λ, which isn't calculated. Correlations that make electrons heavier are left out."], "structure": {"cell": {"a": 3.632, "c": 6.442}, "sites": [["Ti", "1a", 0, 0, 0], ["Ni", "1c", 0.5, 0.5, 0], ["Ni", "4i", 0, 0.5, 0.2703], ["Ge", "1d", 0.5, 0.5, 0.5]], "relaxed_in": "r²SCAN", "starting_structure": "a calculated one from the Alexandria database"}, "values": {"plasma_frequency_eV": 2.6, "rms_fermi_velocity_1e5_m_per_s": 4.1, "resistivity_times_mean_free_path_1e-16_ohm_m2": 34.3, "lowest_plasma_frequency_eV": 2.5, "highest_plasma_frequency_eV": 2.65, "resistivity_times_mean_free_path_along_best_axis_1e-16_ohm_m2": 34.1, "resistivity_times_mean_free_path_along_worst_axis_1e-16_ohm_m2": 34.4}, "ground_state": {"method": "r²SCAN", "program": "dft", "energy_above_hull_meV_per_atom": 64, "magnetic_order": "none"}, "notes_on_the_results": {"notes": ["The plasma frequency is 2.65 eV in the ab plane and 2.50 along c, with a root mean square of 2.60. On their own k-mesh, these sums have 0.19 states per eV and atom at the Fermi level.", "The resistivity times λ is 34.4 × 10⁻¹⁶ Ω m² in the ab plane and 34.1 along c, with a harmonic mean of 34.3."]}, "run_times": {"this_property": ["r²SCAN single point with band energies, 3 runs (7 atoms, 512 k-points): from 11 s (bands at 90 k-points) to 28 s (bands at 320 k-points) on 4 vCPUs (AMD EPYC), summing to 60 s.", "BoltzTraP2, band interpolation and Boltzmann transport, 2 runs (7 atoms, 3 bands): 5 s (90 irreducible k-points) and 5 s (220 irreducible k-points) on 4 vCPUs (Intel Xeon).", "Together these used 4.7 vCPU-minutes."]}}